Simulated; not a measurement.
{"formula": "CrRu2Ir", "space_group": "P4/mmm", "property": "magnetic ground state among collinear orders", "method": {"name": "r²SCAN", "program": "dft", "known_error": "On metals of V to Ni other than oxides and halides in our tests, it told rightly whether a magnet has a net moment or is an antiferromagnet in 82 of 96, made strong magnets' net moments 14% too large on average, and gave moments to 13 of 22 that have no magnetic order. Its competing phases and elements may have used any of our builds. Put on one zero, their energies agreed within 0.13 meV per atom in nine of ten, but about one magnetic run in fifty ended in another state."}, "notes": ["The moments are spins alone, and a site's is that within a sphere whose radius is about 0.4 of its atom's shortest bond.", "The values with spin–orbit coupling rest on a further run, with no atom moved and the spins started along c. All the others leave it out.", "The polarisation is averaged over about 0.1 eV.", "Moments that are too large can reverse the polarisation's sign, as they do in iron.", "r²SCAN puts the magnetic metals Cr, Fe and Co too low in energy beside many of their compounds, so one that has been made can seem unstable, most of all where that element is among its competing phases.", "In our tests r²SCAN made most magnetic metals' net moments too large, a few by over half. A weak moment can be several times too large, and even a large one may not be real.", "The magnetic orders were compared without spin–orbit coupling, which is strong on Ru, and can change which is lowest."], "caution": "Some of these results are doubtful; see the notes after them.", "structure": {"cell": {"a": 3.782, "c": 3.819}, "sites": [["Cr", "1a", 0, 0, 0], ["Ru", "2e", 0, 0.5, 0.5], ["Ir", "1c", 0.5, 0.5, 0]], "relaxed_in": "r²SCAN", "starting_structure": "a calculated one from the Alexandria database"}, "values": {"magnetic_order": "ferrimagnetic", "kind_of_order_is_decided_in_this_method": true, "net_moment_μB_per_formula_unit": 0.77, "magnetisation_T": 0.16, "site_moments_μB": {"Cr": 2.57, "Ru": -0.79, "Ir": -0.31}, "spin_polarisation_at_fermi_level_percent": 12, "with_spin_orbit": {"sizes_of_spin_moments_μB": {"Cr": 2.55, "Ru": 0.77, "Ir": 0.3}, "net_spin_moment_μB_per_formula_unit": 0.81}, "without_it_on_the_same_k_points": {"sizes_of_spin_moments_μB": {"Cr": 2.57, "Ru": 0.79, "Ir": 0.31}, "net_spin_moment_μB_per_formula_unit": 0.78}, "list_of_orders": [{"order": "parallel spins on Cr with Ru opposed", "energy_meV_per_magnetic_atom": 0}, {"order": "spins opposed in all of the Cr–Cr pairs at 3.78 Å and all at 3.82 Å", "energy_meV_per_magnetic_atom": 56}, {"order": "spins opposed in 1/4 of the Cr–Cr pairs at 3.78 Å and none at 3.82 Å", "energy_meV_per_magnetic_atom": 76}, {"order": "spins opposed in half of the Cr–Cr pairs at 3.78 Å and none at 3.82 Å (2.0 μB on Cr)", "energy_meV_per_magnetic_atom": 128}]}, "ground_state": {"method": "r²SCAN", "program": "dft", "energy_above_hull_meV_per_atom": 87}, "notes_on_the_results": {"notes": ["By their coarse meshes of k-points, the list's energies can be several meV off.", "This is the lowest state found from nine collinear starts. The list's distances and energies, per Cr, are from rougher runs with fewer k-points, on the structure relaxed from parallel spins. With the two compared states relaxed and with the full k-points, the best other state whose large spins aren't parallel lies 53 meV per Cr higher. The list leaves out further states, from +183 up."]}}